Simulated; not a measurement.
{"formula": "Sr2La2MgRu3O12", "space_group": "P1", "property": "electric field gradients and quadrupole couplings", "method": {"name": "r²SCAN", "program": "dft", "known_error": "In our tests on 74 crystals, none a known magnet or with a U, 83 quadrupole couplings lay typically 10% from the measured ones, but small ones can be far off, and in four salts with nearly degenerate d orbitals Fe's Mössbauer splittings were mostly 1.6 to 3 times too large."}, "notes": ["The gradients are for atoms at rest. Vzz is the tensor's principal value of largest size. A coupling is the size of eQVzz/h, for the isotope's tabulated quadrupole moment Q (Stone, IAEA, INDC(NDS)-0833, 2021). A site's number counts its element's sites in the structure's order.", "The gradients are those of the magnetic state, whose order, uneven filling of the orbitals or slight distortion can give a site a gradient or an asymmetry that the structure's symmetry forbids. Where it makes a site's atoms differ, the largest is given. An NQR line leaves out the hyperfine field of that order, which would split it.", "The remaining notes are on the crystal's structure and ground state.", "Without a U, r²SCAN can turn an insulating oxide or halide with moments into a metal.", "r²SCAN can give a metal moments that are too large, or that the real one lacks, and can choose the wrong order."], "caution": "Some of these results are doubtful; see the notes after them.", "values": {"sites": {"Sr1": {"Vzz_1e21_V_per_m2": -4.22, "asymmetry": 0.75, "isotope": "87Sr", "quadrupole_coupling_size_MHz": 31.1, "highest_NQR_line_MHz": 4.94}, "Sr2": {"Vzz_1e21_V_per_m2": 4.23, "asymmetry": 0.98, "isotope": "87Sr", "quadrupole_coupling_size_MHz": 31.2, "highest_NQR_line_MHz": 4.78}, "La1": {"Vzz_1e21_V_per_m2": -10.0, "asymmetry": 0.91, "Vzz_axis": "at 40° to its shortest bond (to O)", "isotope": "139La", "quadrupole_coupling_size_MHz": 49.9, "highest_NQR_line_MHz": 9.73}, "La2": {"Vzz_1e21_V_per_m2": -10.1, "asymmetry": 0.67, "Vzz_axis": "at 41° to its shortest bond (to O)", "isotope": "139La", "quadrupole_coupling_size_MHz": 50.4, "highest_NQR_line_MHz": 10.3}, "Mg": {"Vzz_1e21_V_per_m2": 0.08, "asymmetry": 0.11, "isotope": "25Mg", "quadrupole_coupling_size_MHz": 0.366, "highest_NQR_line_MHz": 0.109}, "Ru1": {"Vzz_1e21_V_per_m2": 2.02, "asymmetry": 0.06, "isotope": "101Ru", "quadrupole_coupling_size_MHz": 22.4, "highest_NQR_line_MHz": 6.72}, "Ru2": {"Vzz_1e21_V_per_m2": -2.86, "asymmetry": 0.57, "isotope": "101Ru", "quadrupole_coupling_size_MHz": 31.8, "highest_NQR_line_MHz": 9.03}, "Ru3": {"Vzz_1e21_V_per_m2": -7.34, "asymmetry": 0.19, "isotope": "101Ru", "quadrupole_coupling_size_MHz": 81.6, "highest_NQR_line_MHz": 24.3}, "O1": {"Vzz_1e21_V_per_m2": 9.44, "asymmetry": 0.26, "isotope": "17O", "quadrupole_coupling_size_MHz": 5.84, "highest_NQR_line_MHz": 1.73}, "O2": {"Vzz_1e21_V_per_m2": 5.71, "asymmetry": 0.18, "isotope": "17O", "quadrupole_coupling_size_MHz": 3.54, "highest_NQR_line_MHz": 1.05}, "O3": {"Vzz_1e21_V_per_m2": 5.71, "asymmetry": 0.19, "isotope": "17O", "quadrupole_coupling_size_MHz": 3.54, "highest_NQR_line_MHz": 1.05}, "O4": {"Vzz_1e21_V_per_m2": 9.32, "asymmetry": 0.21, "isotope": "17O", "quadrupole_coupling_size_MHz": 5.77, "highest_NQR_line_MHz": 1.72}, "O5": {"Vzz_1e21_V_per_m2": 4.77, "asymmetry": 0.11, "isotope": "17O", "quadrupole_coupling_size_MHz": 2.95, "highest_NQR_line_MHz": 0.884}, "O6": {"Vzz_1e21_V_per_m2": 5.07, "asymmetry": 0.51, "isotope": "17O", "quadrupole_coupling_size_MHz": 3.14, "highest_NQR_line_MHz": 0.899}, "O7": {"Vzz_1e21_V_per_m2": 9.7, "asymmetry": 0.24, "isotope": "17O", "quadrupole_coupling_size_MHz": 6.0, "highest_NQR_line_MHz": 1.78}, "O8": {"Vzz_1e21_V_per_m2": 5.73, "asymmetry": 0.57, "isotope": "17O", "quadrupole_coupling_size_MHz": 3.54, "highest_NQR_line_MHz": 1.01}, "O9": {"Vzz_1e21_V_per_m2": 9.51, "asymmetry": 0.19, "isotope": "17O", "quadrupole_coupling_size_MHz": 5.89, "highest_NQR_line_MHz": 1.75}, "O10": {"Vzz_1e21_V_per_m2": 5.61, "asymmetry": 0.48, "isotope": "17O", "quadrupole_coupling_size_MHz": 3.47, "highest_NQR_line_MHz": 1.0}, "O11": {"Vzz_1e21_V_per_m2": 9.35, "asymmetry": 0.16, "isotope": "17O", "quadrupole_coupling_size_MHz": 5.79, "highest_NQR_line_MHz": 1.73}, "O12": {"Vzz_1e21_V_per_m2": 9.29, "asymmetry": 0.28, "isotope": "17O", "quadrupole_coupling_size_MHz": 5.75, "highest_NQR_line_MHz": 1.7}}}, "structure": {"cell": {"a": 5.585, "b": 5.58, "c": 7.867, "alpha": 90.11, "beta": 89.61, "gamma": 90.02}, "sites": [["Sr", "1a", 0, 0, 0], ["Sr", "1a", 0.4403, 0.5048, 0.4896], ["La", "1a", 0.5012, 0.5107, 0.0001], ["La", "1a", 0.9321, 0.0175, 0.4889], ["Mg", "1a", 0.4661, 0.0065, 0.2448], ["Ru", "1a", 0.4692, 0.0077, 0.7449], ["Ru", "1a", 0.9697, 0.5061, 0.2439], ["Ru", "1a", 0.9703, 0.508, 0.7451], ["O", "1a", 0.1763, 0.2154, 0.7057], ["O", "1a", 0.1796, 0.2284, 0.2808], ["O", "1a", 0.2482, 0.7156, 0.2084], ["O", "1a", 0.263, 0.7128, 0.784], ["O", "1a", 0.46, 0.0786, 0.9891], ["O", "1a", 0.4843, 0.9499, 0.5014], ["O", "1a", 0.6839, 0.2954, 0.7075], ["O", "1a", 0.6987, 0.2868, 0.2772], ["O", "1a", 0.755, 0.7918, 0.782], ["O", "1a", 0.7497, 0.7755, 0.2137], ["O", "1a", 0.9566, 0.4413, 0.9977], ["O", "1a", 0.9762, 0.5833, 0.4913]], "relaxed_in": "r²SCAN", "starting_structure": "a calculated one from the Materials Project"}, "ground_state": {"method": "r²SCAN", "program": "dft", "energy_above_hull_meV_per_atom": 4, "magnetic_order": "ferromagnetic"}, "notes_on_the_results": {"notes": ["At Sr1, Sr2, Mg, Ru1, Ru2, Ru3, O1, O2, O3, O4, O5, O6, O7, O8, O9, O10, O11 and O12, a coarser mesh of k-points may change the gradient by up to a quarter, or by 0.04 × 10²¹ V/m² where it is small.", "Where the asymmetry is near 1, Vzz's sign and axis say little.", "The remaining notes are on the crystal's structure and ground state.", "Learned potentials relaxed some other structures of this formula and put them higher, and DFT didn't calculate them, so one may still be lower.", "The ground state leaves out spin–orbit coupling, which is strong on Ru, and can change or remove the moments, and with them the order and any gap."]}, "run_times": {"this_property": ["r²SCAN single point with electric field gradients, 2 runs (20 atoms, spin-polarised): 2.8 min (350 k-points) and 5.4 min (768 k-points) on 16 vCPUs (AMD EPYC)."]}}